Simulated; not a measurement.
{"formula": "LiTl4I5", "space_group": "R-3m", "property": "relaxed structure and formation energy", "method": {"name": "r²SCAN+rVV10", "program": "our DFT code"}, "notes": ["A learned potential took the relaxation's first steps, and DFT finished it. No distortion of lower symmetry was looked for, except any that an order of spins or orbitals brings, so the crystal may be unstable against one.", "The values with spin–orbit coupling rest on a further run, with no atom moved. All the others leave it out. In our tests on six compounds, our DFT code and VASP differed by 0.01 eV per atom on average in the coupling's effect on the formation energy.", "The hull is built from a list of measured and predicted phases of these elements, in the same method. Most of those were relaxed by a learned potential and then loosely by DFT, which in a few left the potential's cell as it was.", "Without spin–orbit coupling, which lowers free atoms of Tl, Pb, Bi and Po, the cohesive energy is too high.", "A label such as Tl1 counts that element's sites, in the structure's order.", "The formation energy is relative to bcc Li, hcp Tl and solid I₂.", "Our list of phases has no other structure of this formula, so none was compared.", "Without spin–orbit coupling, the gap in r²SCAN+rVV10 of a halide of Tl or Pb is typically about 10% too narrow.", "With spin–orbit coupling a gap in r²SCAN+rVV10 is usually too narrow, so it needn't be nearer the real one than the gap without."], "structure": {"cell": {"a": 4.669, "c": 61.528}, "sites": [["Li", "3a", 0, 0, 0], ["Tl", "6c", 0, 0, 0.2018], ["Tl", "6c", 0, 0, 0.3947], ["I", "3b", 0, 0, 0.5], ["I", "6c", 0, 0, 0.0965], ["I", "6c", 0, 0, 0.3077]], "relaxed_in": "r²SCAN+rVV10", "before_relaxation": {"source": "a calculated one from the Alexandria database", "space_group": "R-3m", "cell": {"a": 4.801, "c": 61.521}, "sites": [["Li", "3a", 0, 0, 0], ["Tl", "6c", 0, 0, 0.2018], ["Tl", "6c", 0, 0, 0.3945], ["I", "3b", 0, 0, 0.5], ["I", "6c", 0, 0, 0.0964], ["I", "6c", 0, 0, 0.3079]]}}, "values": {"formation_energy_eV_per_atom": -0.818, "energy_above_hull_meV_per_atom": 34, "cohesive_energy_eV_per_atom": 2.65, "band_gap_eV": 1.88, "gap_is_direct": false, "least_direct_gap_eV": 2.46, "density_g_per_cm3": 6.26, "volume_Å3_per_atom": 38.72, "magnetic_order": "none", "formation_energy_with_spin_orbit_eV_per_atom": -0.749, "band_gap_with_spin_orbit_eV": 1.57, "least_direct_gap_with_spin_orbit_eV": 2.09, "dimensions_of_bonding": 3, "is_polar": false, "nearest_neighbours_Å": {"Li–I": 3.12, "Tl–I": 3.45}, "neighbours": {"Li": "6 I at 3.12 Å [LiI₆ octahedron, angles 83 to 97°]", "Tl1": "6 I at 3.45 Å [TlI₆ octahedron, angles 85 to 95°]", "Tl2": "6 I (3 at 3.46 and 3 at 3.48 Å) [TlI₆ octahedron, angles 84 to 95°]", "I1": "6 Tl at 3.45 Å", "I2": "6 Tl (3 at 3.45 and 3 at 3.46 Å)", "I3": "3 Li at 3.12 Å and 3 Tl at 3.48 Å"}, "lowest_mixture_of_other_formulas": [{"formula": "TlI", "space_group": "Cmcm", "share_of_atoms": 0.8, "formation_energy_eV_per_atom": -0.724, "structure_is_from": "the Materials Project"}, {"formula": "LiI", "space_group": "Fm-3m", "share_of_atoms": 0.2, "formation_energy_eV_per_atom": -1.365, "structure_is_from": "the Materials Project"}], "energy_above_that_mixture_meV_per_atom": 34}, "notes_on_the_results": {"notes": ["Through its 6 I, Li shares edges with 6 Li and 6 Tl, and corners with 6 Tl. Through its 6 I, Tl1 shares edges with 12 Tl, and corners with 6 Tl (Tl–I–Tl 180°). Through its 6 I, Tl2 shares edges with 3 Li and 9 Tl, and corners with 3 Li and 3 Tl (Tl–I–Tl 180°).", "The relaxed crystal is itself among the listed phases, one from Alexandria.", "No moments survive from a start with parallel spins.", "The band gap is indirect, from Γ to the zone-boundary point k = (0.5, 0, 0.5). The least direct gap lies at Γ. Here k is in the reciprocal axes of the conventional cell."], "on_the_method": {"known_error": "On compounds with a large volume per atom in our tests, it missed measured formation enthalpies by 0.06 eV per atom and volumes by 1.7% on average. Its competing phases and elements may have used any of our builds. Put on one zero, their energies agreed within 0.13 meV per atom in nine of ten, but about one magnetic run in fifty ended in another state."}}, "run_times": {"relaxation_and_ground_state": ["The learned potential PET-MAD, first guess at the structure, which DFT may not use (10 atoms): 11 s on 4 vCPUs (Intel Xeon).", "Our DFT code, r²SCAN+rVV10 single point, 2 runs (10 atoms, 25 k-points): 11 s and 17 s (spin-polarised) on 4 vCPUs (Intel Xeon).", "Our DFT code, r²SCAN+rVV10 relaxation (10 atoms, 25 k-points, 6 steps): 35 s on 4 vCPUs (Intel Xeon).", "Our DFT code, r²SCAN+rVV10 relaxation (10 atoms, 121 k-points, 2 steps): 4 s on 16 vCPUs (AMD EPYC).", "Our DFT code, r²SCAN+rVV10 single point with band energies (10 atoms, 25 k-points, bands at 40 k-points): 10 s on 16 vCPUs (Intel Xeon).", "Our DFT code, r²SCAN+rVV10 single point with band energies, 2 runs (10 atoms, 25 k-points): 22 s (bands at 27 k-points) and 22 s (bands at 30 k-points) on 4 vCPUs (Intel Xeon).", "Our DFT code, r²SCAN+rVV10+SOC single point with band energies, 2 runs (10 atoms, 25 k-points): 4 s (bands at 9 k-points) and 18 s (with a search for the band edges over many further k-points) on 16 vCPUs.", "Together these used 17 vCPU-minutes."]}}